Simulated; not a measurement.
{"formula": "NdTm3S6", "space_group": "P2_1/m", "property": "phonon spectrum", "method": {"name": "harmonic phonons by finite displacements in r²SCAN", "program": "Our DFT code for the forces and phonopy 4.13 for the interpolation, with our own scripts for the force constants and sums", "known_error": "In our tests of r²SCAN on insulators without moments, the highest optical frequency at Γ, without any longitudinal shift, was typically 1.3% from the measured one (91 crystals) and the entropy at 298 K 1.2% (62), with nine in ten within about 6 and 4%, but one soft polar mode was 30% too low."}, "notes": ["The force constants are from frozen waves at 8 distinct wavevectors, on a superlattice that is at least 7 Å across.", "The LO–TO splitting is from Born charges and ε∞ found by perturbation theory in our DFT code with r²SCAN.", "The optical frequencies at Γ are without the shift of the longitudinal modes.", "On a superlattice under 10 Å across the displacements may be off by 5% or more, since it has few of the long waves on which they rest.", "The sums over the modes are given whether or not the crystal survives to each temperature, and leave out anharmonicity and thermal expansion.", "The sums also lack the part of the 4f electrons that are held in the core.", "An instability between the calculated wavevectors could be missed, as could a weak one to a uniform strain.", "The Debye temperature is that of a Debye spectrum with the same mean frequency, and can lie far from the usual one, which rests on the sound waves.", "The dispersion's lines are in the reciprocal axes of the conventional cell, and run from Γ up to the wave that doubles the primitive cell. A point with * is interpolated, which is least sure for the lowest branches, and can make a real mode imaginary. At ζ = 0 the longitudinal modes have their shift for that direction. On a superlattice under 10 Å across, a low mode with * can be off by half or more, as one was in our test of HfVGe.", "Wavevectors q are in the reciprocal axes of the conventional cell.", "Our tests of these vibrations against measurement had no crystal with a partly filled 4f shell in the core.", "The remaining notes are on the crystal's structure and ground state.", "Nd and Tm are calculated as trivalent, with their 4f electrons held in the core, so those moments and levels are left out. Their PAW files are pslibrary's, regenerated with an added f projector that was set by agreement with VASP.", "Tm's empty 4f level may really lie below the conduction band, and narrow the gap.", "The gap in r²SCAN is typically 20 to 30% too narrow, by our tests."], "structure": {"cell": {"a": 10.956, "b": 3.937, "c": 11.219, "beta": 108.9}, "sites": [["Nd", "2e", 0.0495, 0.25, 0.1957], ["Tm", "2e", 0.1614, 0.25, 0.5871], ["Tm", "2e", 0.4419, 0.25, 0.333], ["Tm", "2e", 0.6798, 0.25, 0.0017], ["S", "2e", 0.1193, 0.25, 0.9637], ["S", "2e", 0.394, 0.25, 0.558], ["S", "2e", 0.4775, 0.25, 0.1118], ["S", "2e", 0.7332, 0.25, 0.7714], ["S", "2e", 0.8019, 0.25, 0.2513], ["S", "2e", 0.9183, 0.25, 0.5925]], "relaxed_in": "r²SCAN", "starting_structure": "a calculated one from the Materials Project"}, "values": {"has_imaginary_modes": false, "highest_frequency_cm-1": 355, "optical_frequencies_at_gamma_cm-1": [43, 59, 62, 62, 65, 67, 70, 70, 72, 77, 81, 81, 98, 101, 113, 118, 126, 127, 127, 134, 151, 176, 180, 183, 189, 191, 200, 205, 206, 206, 211, 217, 219, 222, 223, 225, 228, 230, 232, 236, 240, 249, 251, 252, 254, 254, 259, 270, 283, 290, 298, 302, 308, 311, 339, 339, 350], "highest_longitudinal_frequency_at_gamma_cm-1": 355, "frequencies_at_zone_boundary_cm-1": {"q = (1/2, 0, 0)": [29, 34, 35, 41, 57, 58, 59, 61, 68, 71, 72, 73, 77, 79, 80, 91, 96, 99, 124, 124, 134, 135, 141, 146, 174, 176, 190, 192, 196, 198, 200, 201, 213, 217, 218, 220, 222, 224, 229, 232, 235, 237, 237, 242, 250, 252, 254, 259, 260, 271, 273, 290, 296, 301, 304, 307, 321, 339, 344, 349], "q = (0, 0, 1/2)": [36, 36, 37, 41, 48, 58, 66, 70, 70, 72, 74, 75, 75, 80, 81, 83, 89, 97, 116, 123, 138, 139, 141, 144, 177, 179, 189, 191, 196, 200, 204, 208, 213, 213, 218, 221, 223, 225, 227, 228, 229, 233, 242, 244, 249, 252, 253, 254, 269, 271, 280, 285, 295, 299, 301, 303, 326, 336, 350, 353], "q = (1/2, 0, 1/2)": [37, 41, 46, 46, 50, 59, 61, 62, 63, 69, 71, 74, 75, 83, 84, 84, 102, 104, 109, 112, 133, 139, 141, 152, 173, 182, 188, 189, 190, 198, 206, 207, 209, 211, 218, 220, 220, 224, 226, 228, 233, 236, 239, 248, 249, 253, 254, 260, 264, 275, 276, 289, 292, 297, 306, 308, 326, 335, 346, 350], "q = (1/2, 1/2, 1/2)": [68, 68, 73, 73, 74, 74, 78, 78, 84, 84, 92, 92, 98, 98, 101, 101, 118, 118, 134, 134, 138, 138, 160, 160, 173, 173, 195, 195, 208, 208, 212, 212, 216, 216, 220, 220, 228, 228, 237, 237, 243, 243, 252, 252, 256, 256, 269, 269, 270, 270, 278, 278, 289, 289, 307, 307, 310, 310, 323, 323], "q = (0, 1/2, 0)": [69, 69, 75, 75, 76, 76, 79, 79, 86, 86, 90, 90, 94, 94, 100, 100, 118, 118, 134, 134, 148, 148, 153, 153, 174, 174, 193, 193, 208, 208, 211, 211, 220, 220, 224, 224, 228, 228, 236, 236, 241, 241, 248, 248, 257, 257, 264, 264, 271, 271, 285, 285, 290, 290, 304, 304, 313, 313, 321, 321], "q = (0, 1/2, 1/2)": [69, 69, 72, 72, 75, 75, 77, 77, 87, 87, 92, 92, 94, 94, 100, 100, 122, 122, 131, 131, 143, 143, 158, 158, 174, 174, 194, 194, 206, 206, 214, 214, 217, 217, 221, 221, 230, 230, 236, 236, 244, 244, 249, 249, 258, 258, 261, 261, 273, 273, 280, 280, 289, 289, 308, 308, 311, 311, 321, 321], "q = (1/2, 1/2, 0)": [70, 70, 74, 74, 76, 76, 82, 82, 85, 85, 89, 89, 92, 92, 100, 100, 122, 122, 130, 130, 144, 144, 157, 157, 173, 173, 194, 194, 210, 210, 211, 211, 215, 215, 224, 224, 231, 231, 236, 236, 244, 244, 245, 245, 256, 256, 267, 267, 277, 277, 280, 280, 288, 288, 307, 307, 310, 310, 322, 322]}, "dispersion_cm-1": {"(ζ, 0, 0)": {"ζ = 0": [0, 0, 0, 43, 59, 62, 62, 65, 67, 70, 71, 72, 77, 81, 81, 98, 101, 113, 119, 126, 127, 127, 134, 151, 176, 180, 189, 191, 195, 200, 205, 206, 206, 217, 219, 222, 223, 225, 225, 230, 232, 235, 240, 249, 250, 251, 252, 254, 259, 270, 282, 288, 295, 298, 305, 308, 320, 339, 343, 350], "ζ = 1/4*": [17, 19, 37, 41, 54, 57, 59, 61, 68, 72, 74, 75, 78, 81, 82, 93, 98, 106, 121, 125, 131, 133, 135, 150, 174, 179, 190, 191, 195, 199, 201, 204, 210, 217, 219, 221, 221, 223, 230, 232, 232, 236, 237, 245, 249, 252, 254, 257, 259, 269, 279, 290, 294, 301, 304, 308, 321, 339, 344, 350], "ζ = 1/2": [29, 34, 35, 41, 57, 58, 59, 61, 68, 71, 72, 73, 77, 79, 80, 91, 96, 99, 124, 124, 134, 135, 141, 146, 174, 176, 190, 192, 196, 198, 200, 201, 213, 217, 218, 220, 222, 224, 229, 232, 235, 237, 237, 242, 250, 252, 254, 259, 260, 271, 273, 290, 296, 301, 304, 307, 321, 339, 344, 349]}, "(0, ζ, 0)": {"ζ = 0": [0, 0, 0, 43, 59, 62, 62, 65, 67, 70, 71, 72, 77, 81, 81, 98, 101, 113, 118, 126, 127, 127, 134, 151, 176, 180, 183, 191, 200, 205, 206, 206, 211, 217, 219, 222, 222, 225, 228, 230, 232, 236, 240, 249, 249, 251, 254, 254, 259, 270, 283, 290, 298, 302, 308, 311, 313, 339, 339, 350], "ζ = 1/4*": [46, 49, 66, 66, 70, 71, 79, 80, 85, 89, 92, 93, 96, 97, 102, 102, 112, 114, 123, 125, 129, 133, 133, 136, 172, 178, 187, 193, 199, 210, 211, 213, 217, 220, 224, 225, 226, 230, 231, 233, 234, 242, 244, 248, 252, 259, 260, 262, 271, 272, 274, 287, 289, 298, 301, 304, 310, 326, 327, 332], "ζ = 1/2": [69, 69, 75, 75, 76, 76, 79, 79, 86, 86, 90, 90, 94, 94, 100, 100, 118, 118, 134, 134, 148, 148, 153, 153, 174, 174, 193, 193, 208, 208, 211, 211, 220, 220, 224, 224, 228, 228, 236, 236, 241, 241, 248, 248, 257, 257, 264, 264, 271, 271, 285, 285, 290, 290, 304, 304, 313, 313, 321, 321]}, "(0, 0, ζ)": {"ζ = 0": [0, 0, 0, 43, 59, 62, 62, 65, 67, 70, 71, 72, 77, 81, 81, 98, 101, 113, 118, 126, 127, 127, 135, 151, 176, 181, 189, 191, 197, 200, 205, 206, 209, 217, 219, 219, 222, 223, 225, 230, 231, 232, 240, 249, 251, 252, 254, 254, 259, 270, 283, 289, 294, 298, 302, 308, 316, 339, 350, 355], "ζ = 1/4*": [20, 20, 38, 42, 53, 54, 60, 66, 67, 71, 72, 76, 77, 82, 83, 92, 98, 104, 115, 122, 130, 134, 142, 148, 176, 180, 190, 190, 196, 202, 202, 209, 210, 215, 219, 221, 222, 224, 226, 229, 230, 233, 241, 248, 249, 252, 253, 254, 264, 270, 281, 288, 294, 298, 302, 304, 321, 338, 350, 354], "ζ = 1/2": [36, 36, 37, 41, 48, 58, 66, 70, 70, 72, 74, 75, 75, 80, 81, 83, 89, 97, 116, 123, 138, 139, 141, 144, 177, 179, 189, 191, 196, 200, 204, 208, 213, 213, 218, 221, 223, 225, 227, 228, 229, 233, 242, 244, 249, 252, 253, 254, 269, 271, 280, 285, 295, 299, 301, 303, 326, 336, 350, 353]}}, "density_of_states": {"bin_width_cm-1": 20, "percent_of_modes": [0, 1, 3, 11, 9, 6, 7, 3, 3, 5, 9, 12, 9, 7, 6, 5, 4, 1]}, "mean_frequency_cm-1": 187, "mean_frequency_by_element_cm-1": {"Nd": 112, "Tm": 106, "S": 240}, "debye_temperature_of_the_mean_frequency_K": 358, "widest_gap_cm-1": 10, "branch_groups": [{"branches": 24, "range_cm-1": [0, 160], "kinetic_energy_percent": {"Tm": 68, "Nd": 23}}, {"branches": 36, "range_cm-1": [170, 355], "kinetic_energy_percent": {"S": 94}}], "zero_point_energy_meV_per_atom": 34.7, "vibrational_free_energy_meV_per_atom": {"50 K": 34, "100 K": 31, "200 K": 13, "298 K": -15, "600 K": -144, "1000 K": -374}, "vibrational_entropy_J_per_K_mol_atoms": {"50 K": 3.4, "100 K": 10.5, "200 K": 23.0, "298 K": 31.9, "600 K": 48.6, "1000 K": 61.2}, "isochoric_heat_capacity_J_per_K_mol_atoms": {"50 K": 6.5, "100 K": 14.3, "200 K": 21.1, "298 K": 23.1, "600 K": 24.4, "1000 K": 24.8}, "isochoric_specific_heat_at_298_K_J_per_g_K": 0.273, "mean_on_site_force_constant_N_per_m": {"Nd": 121, "Tm": 140, "S": 115}, "rms_displacement_along_one_axis_at_298_K_Å": {"Nd": 0.079, "Tm": 0.083, "S": 0.084}, "rms_displacement_along_one_axis_at_0_K_Å": {"Nd": 0.035, "Tm": 0.034, "S": 0.05}, "rms_displacement_by_axis_at_298_K_Å": {"Nd": {"a": 0.081, "b": 0.074, "c": 0.082}, "Tm": {"a": 0.087, "b": 0.081, "c": 0.083}, "S": {"a": 0.084, "b": 0.085, "c": 0.083}}}, "ground_state": {"method": "r²SCAN", "program": "our DFT code", "energy_above_hull_meV_per_atom": 0, "magnetic_order_without_4f_moments": "none"}, "notes_on_the_results": {"notes": ["The zone's boundary is listed only where a wave doubles the cell. The softest mode there has 57% of its kinetic energy on Tm, 22% on Nd and 21% on S, and moves the atoms mostly along b."]}, "run_times": {"this_property": ["Our DFT code, r²SCAN single point, 161 runs: from 12 s (20 atoms, 64 k-points) to 74 s (40 atoms, 32 k-points) on 16 vCPUs (AMD EPYC), summing to 1.8 h.", "Our DFT code, r²SCAN DFPT permittivity and Born charges with their ground state (20 atoms, 48 k-points, 336-point k-mesh for the field's response in a reduced basis): 8.3 min on 16 vCPUs (AMD EPYC).", "phonopy, phonon spectrum and thermal properties from given force constants (20 atoms): 5 s on 4 vCPUs (AMD EPYC).", "phonopy, phonon density of states from given force constants (20 atoms): 3 s on 4 vCPUs (AMD EPYC).", "phonopy, phonon dispersion from given force constants (20 atoms): 2 s on 4 vCPUs (AMD EPYC).", "Together these used 31 vCPU-hours."]}}